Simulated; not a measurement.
{"film": "RuAl", "face": "RuAl(100)", "precursor": "Ru(acac)3", "co_reactants": ["AlH(CH3)2"], "abbreviations": {"Hacac": "acetylacetone (enol), C5H8O2", "acac": "acetylacetonate, C5H7O2"}, "about": "A calculated cycle of thermal atomic layer deposition (ALD), in growth on one face of the film itself, so it says nothing of nucleation on another material. Its values are calculated, and use a measurement only where they say so. The precursor and the process may never have been tried, and volatility wasn't calculated. * marks an adsorbed species, (g) a gas and (s) a solid. Formulas show which atoms are joined, and no multiple bonds.", "caveat": "In rev-vdW-DF2's tests of this slab with Cl, CO and an adatom, a finer k-mesh than the energies' moved an energy of adsorption by up to 0.02 eV (0.9%), a wider cell (where the site was the same) by 0.02 eV (0.9%), and more held layers by 0.02 eV (1.2%), where the percentages are of those energies' mean size.", "series": ["Thermal ALD on RuAl(100) with AlH(CH3)2, in which the metal's precursor changes", "Thermal ALD on RuAl(100) from Ru(acac)3, in which the co-reactant changes", "Thermal ALD from Ru(acac)3 and AlH(CH3)2, in which the film or its face changes"], "conditions": "Ru(acac)3 at 10 Pa for 2 s, then AlH(CH3)2 at 100 Pa for 10 s, each followed by 5 s in vacuum. Single AlH(CH3)2 units are in equilibrium with larger molecules, which are taken to land as such units with no barrier.", "method": {"slab": "The slab was cut from the crystal at rev-vdW-DF2's lattice (a = 2.993 Å), and is 8.8 Å thick, with its lowest 57% of atoms held and Al outermost. In rev-vdW-DF2 it had the lowest surface energy of 8 endings of 5 low-index faces that aren't polar, each in its smallest cell, at chemical potentials midway between those of the film's equilibria with its two neighbouring solids.", "dft": "Plane-wave PAW DFT in our DFT code. Each adsorbed fragment and each step was calculated alone on a slab about 11 to 14 Å wide. Learned potentials proposed poses and paths, and rev-vdW-DF2 gave the structures and the adsorbates' harmonic vibrations. r²SCAN+rVV10, optB88-vdW and RPBE are single points on those. optB88-vdW is close kin to rev-vdW-DF2, so their agreement shows little. RPBE has no dispersion, and can leave a molecule unbound on those structures, which acts as a false barrier to its landing, so its kinetics means little for bulky precursors.", "network": "The steps were listed by rule: the loss of each ligand, the scissions of small fragments, chosen transfers of H and of ligands, and the ways to volatile products. A step outside that list may be faster. A metal complex or silane that any of our cycles doses is taken only in the pose in which it lands, even where a step makes it on the face. Some have a form that is lower by 0.2 to about 2 eV, so such a step can be far too slow. A larger ligand breaks down only by the one or two routes that a rough search with the learned potential PET-MAD found easiest, and takes H in one order. That choice matters: for one Ru precursor, adding other cycles' carbon fragments cut the growth 7 to 600 times, and the precursor's own deposition thousands of times. The co-reactant by itself runs on all this cycle's steps, which depend on the precursor's ligands, so its own deposit, and whether growth counts as self-limited, can differ greatly between cycles on one face.", "rates": "Harmonic transition-state theory, on the adsorbates' own modes less a saddle's lowest, with those under 50 cm⁻¹ raised to that, and ideal gases with their full entropy. There's no tunnelling, and equivalent paths count once. Diffusion and a molecule's landing in its adsorbed state are assumed to have no barrier. An atom joins or leaves a solid, with no barrier, as a bare adatom. On a flat face a lone one usually lies well above the solid, so the last ligand may leave more easily at a real step or island. A metal atom can also do so with one of the face's O, as at a kink, and in a further run with one halogen. Either can give etching, which may or may not be real. Where DFT's layers of a compound film's own elements, or of Al or Zn, gather into islands, atoms also pass straight between those and the solids, which can speed etching as well as growth, though a step's values are a lone adatom's. Other atoms first have to leave theirs.", "simulation": "Our own mean-field rate equations, with 15 sites a nm² and nothing fitted to measurements, ran from the clean face for up to 100 cycles. Residues can go on building up for thousands, so even a growth that isn't marked as still changing may later fall, or stop. By-products never return, one with a metal, Si or B but no C or H leaves no faster than its vapour pressure in that functional allows (where it isn't also a reactant, and the calculated solids and 100 Pa of O2 can make it up; RPBE's is often many powers of ten above the others', and can give false etching), and the face keeps its structure. In a cycle, residues stay on top and block the face, and a solid that their chemical potentials favour is only noted. The precursor was also run by itself, on the steps that all its cycles on this face share, and once more with its metal's carbides, nitrides, oxides and phosphides free to grow and one atomic layer of the film within reach. Any carbon of its own can also become graphite, with no barrier, in a third such run, and in no other. In those three its own O, and its N except on a nitride, are crowded as its other fragments are. No other solid has a surface of its own, so the model can miss the growth of an oxide that ends a real window. The cycles ended sooner only where they repeated exactly, or were very slow to integrate. Any others are marked as still changing if their deposit varied by over 5% plus 0.005 atoms a nm² in the last 30, unless they swing. A swing's mean can depend on the time steps. The metal and each calculated compound of the film's two elements can grow, with no barrier to nucleation or to mixing, though a bare metal atom reaches a compound only through its pure solid, and one atomic layer of the earlier film can react in each cycle, or in the whole of a reactant's run by itself. Many windows rest on that depth. Bare foreign adatoms that are under 1e-20 a site name no solid, unless the face also holds islands of them, or bare carbon chains.", "crowding": "A fragment's binding weakens as in DFT's layers of it, or of one with the same two or more atoms other than H, and steeply beyond the densest, which a small cell can make too sharp for a large ligand. Any other, and NH3, is raised by the layer's spreading pressure times its van der Waals footprint, and if it's volatile by at most its binding. Any attraction in DFT's layers is left out, unless single atoms gather into islands. A gas with a calculated vapour pressure counts as volatile above 1e-4 Pa, a sharp switch that can itself start or stop the growth. Only this cycle's own layers lend their curves, so another cycle on this face may crowd the same fragment differently. A molecule that may lie on top of the layer takes almost no room, so one that evaporates slowly can pile up past a layer. A metal complex's saddle is raised as its reactants are, and any other by the mean of its two sides. There are no hydrogen bonds between unlike species, so NH3 and H2O are hindered too much. In 5678 of our rev-vdW-DF2 calculations of a fragment or a saddle in a layer of another, made after this rule was chosen, the mean rise was 0.52 eV, and 0.80 eV by this rule, whose mean error was 0.50 eV (77% of the rises' mean size). 40% of those layers were of O, CO, Cl or F, and 75% on pure metals. A full layer can jam, since a step's products need their whole size in it, which can give a false lack of growth. Growth can be very sensitive to those sizes: making one residue 7% smaller cut one cycle's a hundredfold, and giving fragments that differ only in H their own sizes, in place of one, moved some onsets by over 200 K, in several functionals alike. The model also assumes that H crowds only H, that bare metal atoms crowd only each other, that a co-reactant's own O, N, halogen, Si, B, Al or Zn species crowd only each other (but for O beside a halide or oxide precursor), and that all the rest crowd each other. In DFT's layers those groups do crowd each other. The assumption stands in for a real layer's defects and for reactions on top of it, so the groups' amounts can add up to more than a real face holds. One further run has a single group. Where a layer was calculated in two cells, and its lone fragment binds more strongly in the wider one than in the narrower, that gain is left out, as is any smaller repulsion."}, "checks_against_measurements": ["This model missed our pass mark against published processes (70% of each outcome right, and temperatures within 50 K, better than guessing their median and 75% in order). So did an earlier version, whose cases guided its changes. It ran at its own doses, on flat faces, and is fitted to no case, but wasn't built blind to any. Growth counted, self-limited or not, at any temperature that the paper tried, unless one foreign solid stayed favoured. The figures are rev-vdW-DF2's. Its new cases are too few for a pass. Of 6 processes that grew the metal, it grew it in 3, but all of those are just old cases with one more dose. In 6 that grew an oxide or a nitride, it grew no metal, but nothing else either. For 7 precursors, its temperatures of decomposition were a mean 219 K from the published ones (42% of the absolute temperature; +162 K with its sign), or 120 K (23%; +40 K) if their carbon can become graphite, against 85 K for guessing their median. Many of the published ones are only upper bounds, and one is disputed. On the old cases, which are no test of the changes, it grew the metal in 19 of the 24 that did (RPBE in 4, and rev-vdW-DF2 in 2 if every adsorbate crowds every other), and wrongly in 3 of the 11 that didn't. It was off by 78 K (16%; +58 K) in 18 lowest reported temperatures of growth, against 47 K for guessing, and by 267 K (50%; +255 K) in 8 of decomposition, or 126 K (24%; +37 K) with graphite, against 86 K. Temperatures outside 50 to 650 °C count as those ends, and without graphite 9 of the 15 precursors didn't decompose below 650 °C. Most of the processes that grew the metal burn the ligands of Ru, Rh or Ir, and none confirms the model's growth from a chloride, or of a silicide or an aluminide.", "Against the tabulated enthalpies of 26 whole reactions of 12 precursors (halides, carbonyls and RuO₄), for each molecule of precursor, the mean absolute error was 1.57 eV (47% of the mean size) in rev-vdW-DF2, 1.59 (47%) in r²SCAN+rVV10, 1.94 (57%) in optB88-vdW and 1.76 (52%) in RPBE. Every one was too far uphill in every method, so the methods' spread doesn't show this error. VASP repeated three of them in all but RPBE, and was a further 0.05 to 0.36 eV uphill (2% to 13% of the error). In rev-vdW-DF2, 93 differences between them of over 0.3 eV (5.1 on average) were 15% off, and 95% had the right sign. So rev-vdW-DF2 missed our pass mark (0.5 eV and 15%). For 3 that burn two precursors' ligands, the mean absolute error was 5.53 eV (8.9% of the mean size) in rev-vdW-DF2, 4.46 (7.1%) in r²SCAN+rVV10, 5.67 (9.1%) in optB88-vdW and 4.88 (7.8%) in RPBE. So rev-vdW-DF2 missed our pass mark (the same).", "Against 15 barriers of small molecules on Ru, Rh, Ir and NiAl, derived from measurements (three are those of functionals that match molecular beams, one of them RPBE), the mean absolute error was 0.41 eV (46% of the mean size) in rev-vdW-DF2, 0.50 (55%) in r²SCAN+rVV10, 0.35 (39%) in optB88-vdW and 0.16 (18%) in RPBE. On average rev-vdW-DF2 put the 7 from the gas 0.56 eV (77%) too low, the 5 splittings on the surface 0.29 eV (31%) too low and the 3 recombinations 0.28 eV (22%) too high. In rev-vdW-DF2, 29 differences between them of over 0.2 eV (0.87 on average) were 58% off, and 86% had the right sign. So rev-vdW-DF2 missed our pass mark (0.2 eV and 25%, with differences under 50% off and 85% right in sign). RPBE met it. Trends between faces are barely tested. No measured case had a halogen, a precursor or a large ligand, or was on Mo or a silicide.", "Against 9 binding energies of H, O and small molecules on Ru, Rh and Ir, derived from measurements, the mean absolute error was 0.33 eV (29% of the mean size) in rev-vdW-DF2, 0.49 (43%) in r²SCAN+rVV10, 0.33 (29%) in optB88-vdW and 0.29 (25%) in RPBE. In rev-vdW-DF2, all of them were too strong. RPBE's error is mostly that of NH₃ and two alkanes, which it binds too weakly or not at all. In rev-vdW-DF2, 7 differences between them of over 0.2 eV (0.61 on average) were 25% off, and 100% had the right sign. So rev-vdW-DF2 missed our pass mark (0.2 eV and 25%, with differences under 50% off and 85% right in sign). Trends between faces are barely tested. No measured case had a halogen, a precursor or a large ligand, or was on Mo or a compound."], "this_network": {"fragments": 79, "steps": {"with a saddle": 108, "with no saddle on their lowest proposed path": 4, "with an estimated top": 4}, "layers": 14}, "how_steps_are_given": "All are for the bare face, and count from reactants that lie apart, so crowding changes them. A rate is the constant times each reactant's coverage, and a landing's is for one site at its dose's pressure. The bonds and the prefactor are rev-vdW-DF2's, and the prefactor goes with the electronic barrier at 300 °C. The lists of fastest steps rank only scissions, chosen transfers and desorption, and not additions or most other reverse steps, which may be faster.", "cycle": {"simulation": "rev-vdW-DF2's at 200 °C", "outcome": "self-limited growth, off the film's composition, with solid Al2O3 favoured", "its last cycle's balance for each Ru atom, to two figures, without traces but with side reactions, which an endless supply of gas can make huge": "Ru(acac)3(g) + 6.2 [AlH(CH3)2]2(g) + 0.051 [AlH(CH3)2]3(g) → 0.42 Ru2Al3(s) + 0.032 RuAl2(s) + 0.13 RuAl(s) + 0.053 Al(acac)(CH3)2(g) + 1.9 AlH2(acac)(g) + 7.8 Al(CH3)3(g) + 0.32 AlH(CH3)2(g) + AlH2(CH3)(g) + 0.88 Hacac(g) + 0.085 CH3CHCHC(CH3)O(g) + 0.048 CH3CCH(g) + 2.6 H2(g) + 0.068 H2O(g)", "route": "One closed route along that cycle's net flows, for one unit of Ru2Al3. Others run beside it, so its net reaction needn't be the balance.", "net": {"reaction": "2 Ru(acac)3(g) + 21/2 [AlH(CH3)2]2(g) → Ru2Al3(s) + 4 AlH2(acac)(g) + 14 Al(CH3)3(g) + 2 Hacac(g) + 11/2 H2(g)", "electronic energy, and free energy at 200, 300 and 400 °C with each gas at 1 bar, in eV": {"rev-vdW-DF2": [-3.19, -13.64, -15.64, -17.63], "r²SCAN+rVV10": [-2.15, -12.61, -14.61, -16.6], "optB88-vdW": [-2.09, -12.54, -14.54, -16.54], "RPBE": [-4.73, -15.19, -17.18, -19.18]}, "agreement": "The functionals agree on the sign at 300 °C, where they differ by up to 2.64 eV, or 17% of its mean size.", "by_other_methods": {"about": "Enthalpy at 298 K, partly from measurement. The gases and the solid's free atoms are in each method, in Gaussians, with rev-vdW-DF2's vibrations. It has no spin–orbit coupling, whose lowering of a heavy atom would put deposition further downhill. No rate or simulation uses it. Against the tabulated enthalpies of 12 reductions of gaseous halides and oxides by H₂, the mean absolute error was 0.46 eV (20% of the mean size) in ωB97M-V, 0.55 (23%) in ωB97M(2) and 0.35 (15%) in CCSD(T). So ωB97M-V missed our pass mark (0.5 eV and 15%). On the 26 reactions by which the slabs' methods were checked, the mean absolute error was 0.72 eV (21% of the mean size) in ωB97M-V, 0.85 (25%) in ωB97M(2) and 0.32 (9.4%) in CCSD(T). On the 3 that burn ligands, the mean absolute error was 1.68 eV (2.7% of the mean size) in ωB97M-V, 1.68 (2.7%) in ωB97M(2) and 0.32 (2.1%) in CCSD(T) (on the 1 that gave a value). No scored case had Rh or Ir.", "enthalpy_at_25_°C_eV": {"ωB97M-V": -4.59, "ωB97M(2)": -3.43}}}, "doses": [{"dose": "Ru(acac)3", "sum": "2 Ru2Al3(s) + 2 Ru(acac)3(g) + 8 AlH2(CH3)* → 6 RuAl(s) + 4 AlH2(acac)(g) + 4 AlH(CH3)2(g) + 2 Hacac(g) + H2(g)", "steps": [{"step": "Ru(acac)3(g) → Ru(acac)3*", "times": "2", "rev-vdW-DF2": [0.0, 3.6, 3.6, 3.5], "r²SCAN+rVV10": [-3.42, 0.0, 3.6, 3.6, 3.5], "optB88-vdW": [-3.85, 0.0, 3.6, 3.6, 3.5], "RPBE": [-0.87, 0.0, 3.6, 2.3, 1.3]}, {"step": "AlH2(CH3)* → AlH(CH3)* + H*", "times": "4", "rev-vdW-DF2": [0.83, 1.15, 1.4, 3.4, 4.9], "r²SCAN+rVV10": [1.04, 1.35, -0.8, 1.6, 3.4], "optB88-vdW": [0.79, 1.11, 1.7, 3.7, 5.1], "RPBE": [0.75, 1.07, 2.2, 4.1, 5.5], "bonds_at_the_saddle": "Al–H 3.57 Å", "log10_prefactor": 13.5}, {"step": "Ru(acac)3* + H* → Ru(acac)2* + Hacac*", "times": "2", "note": "Its top isn't a converged saddle, but is held where a learned potential's was.", "rev-vdW-DF2": [10.4, 10.7, 10.9], "r²SCAN+rVV10": [-4.24, 0.0, 12.7, 12.6, 12.6], "optB88-vdW": [-4.16, 0.27, 9.3, 9.8, 10.2], "RPBE": [-3.81, 0.23, 9.8, 10.2, 10.5], "log10_prefactor": 12.2}, {"step": "Ru(acac)2* → Ru(acac)* + acac*", "times": "2", "rev-vdW-DF2": [0.44, 0.88, 4.1, 5.7, 6.9], "r²SCAN+rVV10": [0.81, 0.9, 3.8, 5.5, 6.7], "optB88-vdW": [0.41, 0.88, 4.1, 5.7, 6.9], "RPBE": [0.11, 0.66, 6.4, 7.7, 8.5], "bonds_at_the_saddle": "Ru–C 3.15 Å", "log10_prefactor": 13.4}, {"step": "Ru(acac)* → Ru* + acac*", "times": "2", "note": "Its lowest proposed path only rose, with no saddle, so the barrier is a lower bound for that path.", "rev-vdW-DF2": [8.6, 9.3, 9.8], "r²SCAN+rVV10": [0.61, 0.61, 5.8, 6.9, 7.8], "optB88-vdW": [0.27, 0.27, 9.4, 10.0, 10.4], "RPBE": [0.25, 0.25, 9.6, 10.2, 10.5], "log10_prefactor": 12.3}, {"step": "Hacac* → Hacac(g)", "times": "2", "rev-vdW-DF2": [2.61, 2.61, -7.7, -3.0, 0.3], "r²SCAN+rVV10": [2.64, 2.64, -8.0, -3.2, 0.1], "optB88-vdW": [2.78, 2.78, -9.5, -4.4, -0.9], "RPBE": [1.34, 1.34, 5.9, 8.3, 9.9], "log10_prefactor": 20.0}, {"step": "AlH2(CH3)* → AlH2* + CH3*", "times": "4", "rev-vdW-DF2": [0.46, 1.18, 0.5, 2.6, 4.1], "r²SCAN+rVV10": [0.77, 1.44, -2.3, 0.3, 2.2], "optB88-vdW": [0.43, 1.2, 0.4, 2.5, 4.0], "RPBE": [0.42, 1.25, -0.2, 2.0, 3.6], "bonds_at_the_saddle": "Al–C 3.65 Å", "log10_prefactor": 13.0}, {"step": "AlH2* + acac* → AlH2(acac)*", "times": "4", "rev-vdW-DF2": [-1.06, 0.5, 8.6, 9.6, 10.4], "r²SCAN+rVV10": [-1.45, 0.32, 10.5, 11.2, 11.7], "optB88-vdW": [-1.04, 0.47, 8.9, 9.9, 10.6], "RPBE": [-0.77, 0.34, 10.4, 11.1, 11.6], "bonds_at_the_saddle": "Al–C 2.96 Å", "log10_prefactor": 14.1}, {"step": "AlH2(acac)* → AlH2(acac)(g)", "times": "4", "rev-vdW-DF2": [2.93, 2.93, -10.4, -5.0, -1.2], "r²SCAN+rVV10": [3.06, 3.06, -11.8, -6.1, -2.2], "optB88-vdW": [3.0, 3.0, -11.2, -5.6, -1.7], "RPBE": [1.44, 1.44, 5.5, 8.1, 10.0], "log10_prefactor": 20.8}, {"step": "AlH(CH3)* + CH3* → AlH(CH3)2*", "times": "4", "rev-vdW-DF2": [-0.5, 9.5, 9.8, 10.0], "r²SCAN+rVV10": [-0.72, 0.09, 10.3, 10.5, 10.6], "optB88-vdW": [-0.45, 0.21, 9.0, 9.4, 9.7], "RPBE": [-0.34, 0.34, 7.6, 8.2, 8.7], "bonds_at_the_saddle": "Al–C 2.68 Å", "log10_prefactor": 11.2}, {"step": "AlH(CH3)2* → AlH(CH3)2(g)", "times": "4", "rev-vdW-DF2": [1.99, 1.99, -1.8, 1.7, 4.1], "r²SCAN+rVV10": [2.23, 2.23, -4.4, -0.4, 2.3], "optB88-vdW": [1.97, 1.97, -1.6, 1.9, 4.3], "RPBE": [1.28, 1.28, 5.8, 8.0, 9.5], "log10_prefactor": 19.2}, {"step": "2 H* → H2*", "rev-vdW-DF2": [0.34, 1.19, 0.7, 2.8, 4.3], "r²SCAN+rVV10": [0.15, 1.0, 2.8, 4.5, 5.8], "optB88-vdW": [0.44, 1.35, -1.0, 1.4, 3.2], "RPBE": [0.33, 1.31, -0.6, 1.8, 3.5], "bonds_at_the_saddle": "H–H 1.11 Å", "log10_prefactor": 13.3}, {"step": "H2* → H2(g)", "rev-vdW-DF2": [0.05, 0.05, 11.7, 11.7, 11.6], "r²SCAN+rVV10": [0.04, 0.04, 11.8, 11.7, 11.6], "optB88-vdW": [0.06, 0.06, 11.6, 11.6, 11.5], "RPBE": [-0.01, 0.0, 12.3, 12.1, 12.0], "log10_prefactor": 12.1}, {"step": "Ru* → Ru(s)", "times": "2", "reaction_energy_eV": {"rev-vdW-DF2": -1.54, "r²SCAN+rVV10": -1.83, "optB88-vdW": -1.37, "RPBE": -1.11}}, {"step": "Ru2Al3(s) → 2 RuAl(s) + Al*", "times": "3", "reaction_energy_eV": {"rev-vdW-DF2": 1.61, "r²SCAN+rVV10": 2.03, "optB88-vdW": 1.53, "RPBE": 1.57}}, {"step": "2/3 Ru(s) + Al* → 1/3 Ru2Al3(s)", "times": "3", "reaction_energy_eV": {"rev-vdW-DF2": -1.89, "r²SCAN+rVV10": -2.31, "optB88-vdW": -1.83, "RPBE": -1.85}}]}, {"dose": "AlH(CH3)2", "sum": "6 RuAl(s) + 21/2 [AlH(CH3)2]2(g) + 4 AlH(CH3)2(g) → 3 Ru2Al3(s) + 14 Al(CH3)3(g) + 8 AlH2(CH3)* + 9/2 H2(g)", "steps": [{"step": "[AlH(CH3)2]2(g) → 2 AlH(CH3)2*", "times": "21/2", "rev-vdW-DF2": [-2.43, 0.0, 4.8, 4.4, 2.9], "r²SCAN+rVV10": [-2.72, 0.0, 4.9, 4.8, 4.2], "optB88-vdW": [-2.37, 0.0, 4.8, 4.5, 3.1], "RPBE": [-1.2, 0.0, 4.7, 3.1, 1.5]}, {"step": "AlH(CH3)2(g) → AlH(CH3)2*", "times": "4", "rev-vdW-DF2": [-1.99, 0.0, 3.7, 4.8, 4.9], "r²SCAN+rVV10": [-2.23, 0.0, 2.7, 4.1, 4.8], "optB88-vdW": [-1.97, 0.0, 3.6, 4.7, 4.9], "RPBE": [-1.28, 0.0, 4.6, 5.0, 4.9]}, {"step": "AlH(CH3)2* → Al(CH3)2* + H*", "times": "14", "rev-vdW-DF2": [0.85, 1.08, 2.9, 4.8, 6.2], "r²SCAN+rVV10": [1.06, 1.28, 0.8, 3.1, 4.7], "optB88-vdW": [0.81, 1.05, 3.2, 5.1, 6.4], "RPBE": [0.76, 1.0, 3.8, 5.6, 6.8], "bonds_at_the_saddle": "Al–H 3.69 Å", "log10_prefactor": 14.3}, {"step": "AlH(CH3)2* → AlH(CH3)* + CH3*", "times": "11", "rev-vdW-DF2": [0.5, 0.67, 5.5, 6.7, 7.5], "r²SCAN+rVV10": [0.72, 0.81, 4.0, 5.4, 6.5], "optB88-vdW": [0.45, 0.65, 5.6, 6.8, 7.6], "RPBE": [0.34, 0.69, 5.3, 6.5, 7.4], "bonds_at_the_saddle": "Al–C 2.68 Å", "log10_prefactor": 12.5}, {"step": "AlH(CH3)* → Al(CH3)* + H*", "times": "3", "rev-vdW-DF2": [0.69, 0.91, 3.3, 4.9, 6.1], "r²SCAN+rVV10": [0.99, 1.24, -0.2, 2.1, 3.6], "optB88-vdW": [0.69, 0.88, 3.6, 5.2, 6.3], "RPBE": [0.69, 1.01, 2.3, 4.1, 5.4], "bonds_at_the_saddle": "Al–H 3.63 Å", "log10_prefactor": 13.0}, {"step": "AlH(CH3)* + H* → AlH2(CH3)*", "times": "8", "rev-vdW-DF2": [-0.83, 0.31, 9.5, 10.1, 10.4], "r²SCAN+rVV10": [-1.04, 0.31, 9.6, 10.1, 10.5], "optB88-vdW": [-0.79, 0.32, 9.4, 10.0, 10.4], "RPBE": [-0.75, 0.32, 9.4, 10.0, 10.4], "bonds_at_the_saddle": "Al–H 3.57 Å", "log10_prefactor": 12.8}, {"step": "Al(CH3)* → Al* + CH3*", "times": "3", "rev-vdW-DF2": [-0.21, 0.18, 10.7, 11.0, 11.3], "r²SCAN+rVV10": [-0.04, 0.4, 8.4, 9.1, 9.6], "optB88-vdW": [-0.28, 0.11, 11.5, 11.7, 11.8], "RPBE": [-0.32, 0.21, 10.4, 10.8, 11.1], "bonds_at_the_saddle": "Al–C 2.97 Å", "log10_prefactor": 12.7}, {"step": "Al(CH3)2* + CH3* → Al(CH3)3*", "times": "14", "rev-vdW-DF2": [-0.43, 0.51, 6.7, 7.6, 8.3], "r²SCAN+rVV10": [-0.63, 0.49, 6.9, 7.8, 8.4], "optB88-vdW": [-0.37, 6.5, 7.4, 8.1], "RPBE": [-0.24, 0.61, 5.6, 6.7, 7.5], "bonds_at_the_saddle": "Al–C 3.68 Å", "log10_prefactor": 12.1}, {"step": "Al(CH3)3* → Al(CH3)3(g)", "times": "14", "rev-vdW-DF2": [1.49, 1.49, 3.7, 6.3, 8.1], "r²SCAN+rVV10": [1.71, 1.71, 1.4, 4.4, 6.5], "optB88-vdW": [1.47, 1.47, 3.9, 6.5, 8.2], "RPBE": [0.55, 0.55, 13.0, 13.1, 13.1], "log10_prefactor": 19.4}, {"step": "2 RuAl(s) + Al* → Ru2Al3(s)", "times": "3", "reaction_energy_eV": {"rev-vdW-DF2": -1.61, "r²SCAN+rVV10": -2.03, "optB88-vdW": -1.53, "RPBE": -1.57}}, {"step": "2 H* → H2*", "times": "9/2", "values": "as above"}, {"step": "H2* → H2(g)", "times": "9/2", "values": "as above"}]}]}, "competing_reactions": {"fastest_steps_of_each_reactant_and_ligand": {"Ru(acac)3*": [{"step": "Ru(acac)3* + H* → Ru(acac)2* + Hacac*", "values": "as above"}, {"step": "Ru(acac)3* → Ru(acac)2* + acac*", "note": "Its top isn't a converged saddle, but is held where a learned potential's was.", "rev-vdW-DF2": [7.8, 8.8, 9.4], "r²SCAN+rVV10": [-4.04, 0.48, 8.4, 9.3, 9.9], "optB88-vdW": [-4.34, 0.52, 7.9, 8.9, 9.6], "RPBE": [-3.95, 0.76, 5.4, 6.8, 7.7], "log10_prefactor": 13.5}, {"step": "Ru(acac)3* → Ru(CH3C(O)CC(CH3)O)(acac)2* + H*", "rev-vdW-DF2": [-7.6, -4.4, -2.1], "r²SCAN+rVV10": [-2.31, 2.32, -11.2, -7.4, -4.6], "optB88-vdW": [-2.63, 2.04, -8.2, -4.9, -2.5], "RPBE": [-1.74, 3.02, -18.7, -13.5, -9.9], "bonds_at_the_saddle": "C–H 1.47 Å", "log10_prefactor": 13.1}, {"step": "Ru(acac)3* → Ru(acac)3(g)", "rev-vdW-DF2": [-15.2, -8.7, -4.2], "r²SCAN+rVV10": [3.42, 3.42, -14.5, -8.2, -3.8], "optB88-vdW": [3.85, 3.85, -19.1, -12.0, -7.0], "RPBE": [0.87, 0.87, 12.7, 13.1, 13.1], "log10_prefactor": 21.9}], "AlH(CH3)2*": [{"step": "AlH(CH3)2* → AlH(CH3)* + CH3*", "values": "as above"}, {"step": "AlH(CH3)2* → Al(CH3)2* + H*", "values": "as above"}, {"step": "AlH(CH3)2* → AlH(CH3)2(g)", "values": "as above"}], "acac*": [{"step": "acac* → CH3C(CH)O* + CH3CO*", "rev-vdW-DF2": [0.44, 0.46, 8.3, 9.1, 9.7], "r²SCAN+rVV10": [0.48, 0.48, 8.4, 9.2, 9.8], "optB88-vdW": [0.36, 0.41, 8.8, 9.6, 10.1], "RPBE": [0.0, 0.36, 9.4, 10.0, 10.5], "bonds_at_the_saddle": "C–C 2.15 Å", "log10_prefactor": 13.2}, {"step": "acac* → CH3CCHC(CH3)O* + O*", "rev-vdW-DF2": [-0.13, 0.65, 6.7, 7.9, 8.7], "r²SCAN+rVV10": [0.04, 0.67, 6.5, 7.7, 8.6], "optB88-vdW": [-0.24, 0.58, 7.5, 8.5, 9.3], "RPBE": [-0.19, 0.64, 6.8, 8.0, 8.8], "bonds_at_the_saddle": "C–O 1.93 Å", "log10_prefactor": 13.7}, {"step": "acac* → CH3C(O)CC(CH3)O* + H*", "rev-vdW-DF2": [-0.01, 0.95, 5.5, 7.1, 8.2], "r²SCAN+rVV10": [0.02, 0.82, 6.9, 8.2, 9.2], "optB88-vdW": [-0.07, 1.06, 4.3, 6.1, 7.4], "RPBE": [-0.3, 0.83, 6.8, 8.2, 9.1], "bonds_at_the_saddle": "C–H 1.41 Å", "log10_prefactor": 15.4}], "CH3*": [{"step": "CH3* → CH2* + H*", "rev-vdW-DF2": [0.78, 1.94, -7.1, -3.8, -1.4], "r²SCAN+rVV10": [1.02, 2.0, -7.7, -4.3, -1.8], "optB88-vdW": [0.7, 2.04, -8.2, -4.7, -2.2], "RPBE": [0.83, 2.09, -8.7, -5.1, -2.5], "bonds_at_the_saddle": "C–H 1.45 Å", "log10_prefactor": 13.3}, {"step": "CH3* → CH3(g)", "rev-vdW-DF2": [2.35, 2.35, -8.4, -4.3, -1.4], "r²SCAN+rVV10": [2.12, 2.12, -5.9, -2.2, 0.3], "optB88-vdW": [2.38, 2.38, -8.7, -4.5, -1.6], "RPBE": [2.03, 2.03, -5.0, -1.5, 1.0], "log10_prefactor": 16.4}]}, "the_precursor_alone": {"about": "One dose and purge of the precursor on the clean face at 400 °C, in rev-vdW-DF2's simulation.", "gases_given_off_less_taken_up_per_nm2": {"CH3CCH(g)": 4.9, "Ru(acac)3(g)": -3.5, "CH3CHCHC(CH3)O(g)": 3.2, "C2H2(g)": 3.1, "CH3CHO(g)": 2.5, "CH2CCHCCH(g)": 1.2, "CO(g)": 0.73}, "left_on_each_nm2": {"O*": 14}, "one_of_its_routes": "Ru(acac)3(g) → Ru(s) + 9/4 CH3CHCHC(CH3)O(g) + 3/4 CH2CCHCCH(g) + 15/4 O*", "steps": [{"step": "Ru(acac)3(g) → Ru(acac)3*", "values": "as above"}, {"step": "Ru(acac)3* → Ru(acac)2* + acac*", "values": "as above"}, {"step": "Ru(acac)2* → Ru(acac)* + acac*", "values": "as above"}, {"step": "Ru(acac)* → Ru* + acac*", "values": "as above"}, {"step": "acac* → CH3CCHC(CH3)O* + O*", "times": "3", "values": "as above"}, {"step": "CH3CCHC(CH3)O* → CH3CCHCCH3* + O*", "times": "3/4", "rev-vdW-DF2": [-0.39, 0.55, 7.7, 8.6, 9.3], "r²SCAN+rVV10": [-0.28, 0.55, 7.6, 8.6, 9.3], "optB88-vdW": [-0.52, 0.43, 8.9, 9.7, 10.2], "RPBE": [-0.37, 0.61, 7.0, 8.1, 8.9], "bonds_at_the_saddle": "C–O 2.10 Å", "log10_prefactor": 13.5}, {"step": "CH3CCHCCH3* → CH3CCHCCH2* + H*", "times": "3/4", "rev-vdW-DF2": [0.37, 1.24, 0.5, 2.5, 4.0], "r²SCAN+rVV10": [0.51, 1.39, -1.1, 1.2, 2.9], "optB88-vdW": [0.26, 1.24, 0.5, 2.6, 4.0], "RPBE": [0.18, 1.27, 0.2, 2.3, 3.8], "bonds_at_the_saddle": "C–H 1.81 Å", "log10_prefactor": 13.4}, {"step": "CH3CCHCCH2* → CH2CCHCCH2* + H*", "times": "3/4", "rev-vdW-DF2": [0.61, 1.36, -0.8, 1.4, 3.0], "r²SCAN+rVV10": [0.82, 1.55, -2.8, -0.3, 1.6], "optB88-vdW": [0.56, 1.38, -1.0, 1.3, 2.9], "RPBE": [0.72, 1.59, -3.2, -0.6, 1.3], "bonds_at_the_saddle": "C–H 1.79 Å", "log10_prefactor": 13.4}, {"step": "CH2CCHCCH2* → CH2CCHCCH* + H*", "times": "3/4", "rev-vdW-DF2": [0.21, 0.95, 3.6, 5.1, 6.1], "r²SCAN+rVV10": [0.09, 0.82, 5.0, 6.2, 7.1], "optB88-vdW": [0.42, 1.16, 1.4, 3.3, 4.6], "RPBE": [0.59, 1.4, -1.2, 1.1, 2.8], "bonds_at_the_saddle": "C–H 1.77 Å", "log10_prefactor": 13.4}, {"step": "CH3CCHC(CH3)O* + H* → CH3CHCHC(CH3)O*", "times": "9/4", "rev-vdW-DF2": [-0.92, 0.45, 8.6, 9.5, 10.1], "r²SCAN+rVV10": [-1.19, 0.26, 10.6, 11.1, 11.5], "optB88-vdW": [-0.85, 0.48, 8.2, 9.2, 9.8], "RPBE": [-0.91, 0.32, 10.0, 10.6, 11.0], "bonds_at_the_saddle": "C–H 1.83 Å", "log10_prefactor": 13.4}, {"step": "CH3CHCHC(CH3)O* → CH3CHCHC(CH3)O(g)", "times": "9/4", "rev-vdW-DF2": [2.71, 2.71, -9.4, -4.5, -1.0], "r²SCAN+rVV10": [2.69, 2.69, -9.2, -4.3, -0.9], "optB88-vdW": [2.83, 2.83, -10.6, -5.5, -1.9], "RPBE": [1.6, 1.6, 2.4, 5.3, 7.3], "log10_prefactor": 19.4}, {"step": "CH2CCHCCH* → CH2CCHCCH(g)", "times": "3/4", "rev-vdW-DF2": [3.07, 3.07, -12.3, -6.6, -2.7], "r²SCAN+rVV10": [3.26, 3.26, -14.3, -8.3, -4.1], "optB88-vdW": [2.9, 2.9, -10.5, -5.1, -1.4], "RPBE": [1.78, 1.78, 1.5, 4.7, 7.0], "log10_prefactor": 20.4}, {"step": "Ru* → Ru(s)", "values": "as above"}]}, "by_thermodynamics": {"about": "Each reactant's most favourable overall reaction by itself or with the film, whatever its rate, among the calculated solids and this network's gases, by rev-vdW-DF2's free energy at 300 °C.", "Ru(acac)3": {"reaction": "4 RuAl(s) + Ru(acac)3(g) → 2 Al2O3(s) + 5 Ru(s) + 39/4 C(s) + 21/4 CH4(g)", "electronic energy, and free energy at 200, 300 and 400 °C with each gas at 1 bar, in eV": {"rev-vdW-DF2": [-19.97, -21.89, -22.2, -22.49], "r²SCAN+rVV10": [-20.81, -22.72, -23.04, -23.33], "optB88-vdW": [-20.87, -22.78, -23.1, -23.39], "RPBE": [-15.9, -17.81, -18.13, -18.42]}, "agreement": "The functionals agree on the sign at 300 °C, where they differ by up to 4.97 eV, or 23% of its mean size."}, "AlH(CH3)2": {"reaction": "2 RuAl(s) + AlH(CH3)2(g) → Ru2Al3(s) + 1/4 C(s) + 7/4 CH4(g)", "electronic energy, and free energy at 200, 300 and 400 °C with each gas at 1 bar, in eV": {"rev-vdW-DF2": [-2.38, -2.33, -2.35, -2.35], "r²SCAN+rVV10": [-2.65, -2.59, -2.61, -2.62], "optB88-vdW": [-2.22, -2.17, -2.18, -2.19], "RPBE": [-2.33, -2.28, -2.3, -2.3]}, "agreement": "The functionals agree on the sign at 300 °C, where they differ by up to 0.43 eV, or 18% of its mean size."}}, "decomposition_in_the_gas": {"method": "Single points in Gaussian bases in our DFT code, on PBE0-D3(BJ) structures, for the single steps that a search with the learned potential OrbMol-v2 found likeliest. Saddles have transition-state theory's rates, and bonds that break without one a ceiling, from rejoining at every collision. The rates are for 10 Pa of the vapour in 100 Pa of N2, and are forward ones alone, so less is lost where the products rejoin. Surfaces, chains and routes of several steps aren't counted, and can be far faster. Against 5 measured rates of silanes' and aluminium alkyls' eliminations at high pressure, the rates were off by a mean factor of 18.1 in ωB97M-V, 19.8 in PBE0-D3(BJ) and 86.0 in r²SCAN-D4. As free-energy barriers, in ωB97M-V, 8 differences between them of over 0.2 eV (0.68 on average) were 29% off, and 100% had the right sign. So ωB97M-V missed our pass mark (tenfold, with differences under 50% off and 85% right in sign). No transition metal's rate was checked, nor the slowing at low pressure. These rates aren't in the simulation.", "Ru(acac)3": {"fastest_at_400_°C": "Ru(acac)3 → Ru(CH3C(O)CHCO)(acac)2 + CH3", "log10 of a ceiling on the calculated channels' forward rate per second at 200, 300 and 400 °C": {"ωB97M-V": [-11.2, -6.0, -2.2], "PBE0-D3(BJ)": [-10.8, -5.5, -1.7], "r²SCAN-D4": [-7.6, -3.1, 0.1], "ωB97M(2)": [-9.3, -4.5, -1.1]}}, "AlH(CH3)2": {"fastest_at_400_°C": "AlH(CH3)2 → AlH(CH3) + CH3", "log10 of a ceiling on the calculated channels' forward rate per second at 200, 300 and 400 °C": {"ωB97M-V": [-20.9, -14.0, -9.5], "PBE0-D3(BJ)": [-19.9, -12.5, -7.8], "r²SCAN-D4": [-18.8, -11.5, -6.9], "ωB97M(2)": [-21.1, -13.9, -9.3], "CCSD(T)": [-20.2, -13.2, -8.7]}, "notes_on_the_results": {"doubts": ["The splitting of Al2H2(CH3)4 or Al3H3(CH3)6 isn't counted as decomposition. In ωB97M-V, under 0.1% of the formula units in 10 Pa are single AlH(CH3)2 at 100 °C, and 99.9% at 400 °C. The total lacks their reactions with each other, and the oligomers' own channels."]}}}}, "simulated_growth": {"about": "Simulated every 25 °C. Growth is the metal's atoms a nm² in the last cycle, and counts from 0.15. That deposit may then still be changing, by tenfold or more. What one reactant deposits otherwise is named at about that share, and etching is a net loss of the metal. Such rates assume an endless supply of gas. Self-limited growth needn't be saturated, since the cycle may clear the residues that stop a reactant by itself. A window is where growth is self-limited, the metal's share of the deposit is within 9 at.% of the film's, the precursor doesn't go on depositing with its residues, and no foreign solid is named. One is named only if it's favoured at the end of every dose (in unlimited growth, of the precursor's), among the elements and the incomplete set of compounds, nearly all binary, that were calculated. The face also has to hold over one atom a nm² of each of its foreign elements, even if only in whole ligands, so a solid may be favoured within a window too. Of several, the one that gains most for each of its atoms is named, though another may be more stable. All four functionals put every checked deposition from a halide, a carbonyl or RuO4 too far uphill, by about half of its enthalpy's mean size, so a lack of growth, or etching, may be false even where they agree.", "doubt": "The precursor's carbon has no sink in the model's main runs, so any that stays shuts the face, and limits the growth by assumption. A lack of deposition by the precursor alone, or a window's upper end, is therefore no sign that it's stable. In the other limit, if its carbon can also become graphite with no barrier, which may be too easy, the precursor alone still stops up to 650 °C in rev-vdW-DF2. Other residues, or fragments that don't reach bare C, can still shut the face, so that is no sign of stability either. In rev-vdW-DF2 at 325 to 400 °C a dose converts or removes nearly all of the main solid in the one layer within reach, so with a deeper reach it might go on. Near or below the simulated amounts of O*, DFT's layers rebuild the face or react, so their saturation is unsure, and a real face may go on reacting.", "rev-vdW-DF2": {"°C": [100, 150, 250, 300, 350, 400], "Ru in a cycle": [0], "Al in a cycle": [0, 0.0088, 26, 250, 2000], "Ru from the precursor alone, with no sink for its carbon": [0, 0.019, 0, 0.011, 0, 0, 0], "Ru from the precursor alone, if its residues can form solids, and its carbon graphite, with no barrier": [0, 0.019, 0, 0.021, 0, 0, 0], "atoms from AlH(CH3)2 alone, in one dose after a long exposure of the clean face": [0, 0, 27, 250, 2000], "still_changing_in_the_last_cycle": "150 °C", "earlier_cycles_that_did_grow_where_the_last_doesn't,_if_ten_or_more": {"150 °C": 29}, "C left in broken ligands by its first dose": [9.8, 0], "at_175_°C_where_the_cycles_give_no_growth": {"most_limiting_step": "CH3C(C)O* → CH3CC* + O*, in the dose and purge of AlH(CH3)2. Its barrier on the bare face is 1.47 eV. Made ten times faster both ways, it raises the growth a few cycles later from 0.019 to 0.081, the most of 37 tried that pile up no residue."}}, "r²SCAN+rVV10": {"outcomes": {"50 to 75 °C": "no growth of RuAl, with solid Al2O3 favoured", "100 to 225 °C": "no growth of RuAl, with solid C favoured", "275 °C": "no growth of RuAl, with solid Al2O3 favoured; the co-reactant by itself, from the clean face, goes on depositing its own metal", "300 to 350 °C": "growth, off the film's composition, with solid Al2O3 favoured; the co-reactant by itself, from the clean face, goes on depositing its own metal", "375 to 400 °C": "the cycles deposit an excess of the co-reactant's metal, off the film's composition, with solid Al2O3 favoured; the co-reactant by itself, from the clean face, goes on depositing its own metal", "425 °C": "the cycles deposit an excess of the co-reactant's metal, off the film's composition, with solid Al2O3 favoured; a dose converts or removes nearly all of the main solid within reach, so the amounts may depend on that assumed depth; the co-reactant by itself, from the clean face, goes on depositing its own metal", "450 to 650 °C": "the cycles deposit an excess of the co-reactant's metal, off the film's composition; a dose converts or removes nearly all of the main solid within reach, so the amounts may depend on that assumed depth; the co-reactant by itself, from the clean face, goes on depositing its own metal"}, "°C": [100, 150, 250, 300, 350, 400], "Ru in a cycle": [0, 0, 0, 0.57], "Al in a cycle": [0, 0, 0, 0.061, 1.8, 20, 140], "Ru from the precursor alone, with no sink for its carbon": [0, 0, 0.011, 0.0061, 0, 0], "Ru from the precursor alone, if its residues can form solids, and its carbon graphite, with no barrier": [0, 0, 0.011, 0.019, 0.0059, 0, 0], "atoms from AlH(CH3)2 alone, in one dose after a long exposure of the clean face": [0, 0, 0, 0.22, 20, 140], "still_changing_in_the_last_cycle": "250 to 275 °C", "earlier_cycles_that_did_grow_where_the_last_doesn't,_if_ten_or_more": {"250 °C": 21, "275 °C": 20}, "at_275_°C_where_the_cycles_give_no_growth": {"most_limiting_step": "AlH(CH3)2* → AlH(CH3)2(g), in the dose and purge of Ru(acac)3. Its barrier on the bare face is 2.23 eV. Made ten times faster both ways, it raises the growth a few cycles later from 0.071 to 0.19, the most of 36 tried that pile up no residue."}}, "optB88-vdW": {"°C": [100, 150, 250, 300, 350, 400], "Ru in a cycle": [0, 0.02, 0.021, 0, 0.59], "Al in a cycle": [0, 0.021, 0.068, 5.3, 27], "Ru from the precursor alone, with no sink for its carbon": [0, 0.0053, 0.0088, 0, 0, 0, 0], "Ru from the precursor alone, if its residues can form solids, and its carbon graphite, with no barrier": [0, 0.0053, 0.0088, 0, 0, 0, 0], "atoms from AlH(CH3)2 alone, in one dose after a long exposure of the clean face": [0, 0, 0.017, 0.13, 3.6, 28], "still_changing_in_the_last_cycle": "200 to 225 °C", "earlier_cycles_that_did_grow_where_the_last_doesn't,_if_ten_or_more": {"175 °C": 28, "225 °C": 32, "250 °C": 14}, "C left in broken ligands by its first dose": [5.3, 11, 0.0096, 0], "at_250_°C_where_the_cycles_give_no_growth": {"most_limiting_step": "2 OH* → H2O* + O*, in the dose and purge of AlH(CH3)2. Its barrier on the bare face is 1.05 eV. Made ten times faster both ways, it raises the growth a few cycles later from 0.0031 to 0.043, the most of 31 tried that pile up no residue."}}, "RPBE": {"°C": [100, 150, 250, 300, 350, 400], "Ru in a cycle": [0, 0, 0, 0.0062, 0, 0, 0], "Al in a cycle": [0, 0.026, 0.25, 1.6, 6.5, 62, 430], "Ru from the precursor alone, with no sink for its carbon": [0, 0, 0, 0, 0, 0, 0], "Ru from the precursor alone, if its residues can form solids, and its carbon graphite, with no barrier": [0, 0, 0, 0, 0, 0, 0], "atoms from AlH(CH3)2 alone, in one dose after a long exposure of the clean face": [0, 0, 0.096, 6.5, 62, 430], "still_changing_in_the_last_cycle": "175 °C", "C left in broken ligands by its first dose": [0, 0], "at_200_°C_where_the_cycles_give_no_growth": {"most_limiting_step": "The face is still slowly filling with C and O, of which the doses remove less than they bring."}}}, "one_simulated_cycle": {"about": "Only the largest amounts are given.", "doses": [{"dose": "Ru(acac)3", "gases_given_off_less_taken_up": {"AlH(CH3)2(g)": 0.52, "AlH2(acac)(g)": 0.32, "CH3CHCHC(CH3)O(g)": 0.017, "CH3CHO(g)": 0.0061}, "left_after_its_purge": {"O*": 17, "AlH2(CH3)*": 8.1, "H*": 0.95, "CH3C(C)O*": 0.81, "CH3C(CH)O*": 0.58}, "change_in_solids": {"Ru2Al3(s)": -0.077}}, {"dose": "AlH(CH3)2", "gases_given_off_less_taken_up": {"Al(CH3)3(g)": 1.6, "AlH(CH3)2(g)": -0.45, "AlH2(acac)(g)": 0.068, "[AlH(CH3)2]3(g)": -0.01}, "left_after_its_purge": {"O*": 17, "CH3C(C)O*": 0.84, "H*": 0.81}, "change_in_solids": {"RuAl(s)": -0.33, "Ru2Al3(s)": 0.16}}], "atoms_still_piling_up_in_each_cycle": {"O": 0.0096}}, "simulated_window_up_to_400_°C": {"rev-vdW-DF2": "none", "r²SCAN+rVV10": "none", "optB88-vdW": "none", "RPBE": "none", "agreement": "No functional has one.", "rev-vdW-DF2, if every adsorbate crowds every other": "none", "self-limited growth, without the window's other conditions": {"rev-vdW-DF2": "200 °C", "r²SCAN+rVV10": "none", "optB88-vdW": "none", "RPBE": "none"}}}